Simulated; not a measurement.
{"formula": "MgCd4Te5", "space_group": "R3m", "property": "point defect", "of": {"defect": "Al on Mg's site"}, "method": {"name": "r²SCAN+rVV10 supercell at one k-point, searched from several starting structures in PBEsol, corrected for its size, and set against HSE06's band edges", "program": "VASP 6.6.1, with our DFT code for the band edges and the permittivity, and pydefect 0.10.1 for the correction", "known_error": "Twenty donors' levels were 0.15 eV from measured ones on average, but the seven deeper than 0.1 eV were 0.4 off and the worst 1.4; formation energies were 0.5 eV off for Schottky and Frenkel pairs, nearly all in halides, and a like calculation of neutral oxygen vacancies was 0.8 eV off."}, "notes": ["Charges from +1 to −1 were calculated, in a supercell of 70 atoms whose images lie 12.2 Å apart. There, at one mean-value k-point, away from Γ, VASP relaxed eleven defect structures with PBEsol, and then, with r²SCAN+rVV10, the best at each charge that the defect held. A relaxation stops, often at its first step in the second functional, once it is predicted to gain under 4 meV more in the first or 8 meV in the second, and that gain is counted. One that runs out of steps may have up to 50 meV left. The size correction (after Kumagai and Oba) uses a static permittivity of 9.6 to 9.8 by axis.", "Only the nearest neighbours are listed, so longer bonds may be left out.", "The remaining notes are on the crystal's structure and ground state.", "The gap in r²SCAN+rVV10 is typically 20 to 30% too narrow, by our tests.", "With spin–orbit coupling a gap in r²SCAN+rVV10 is usually too narrow, so it needn't be nearer the real one than the gap without."], "values": {"host_band_gap_eV": 1.78, "stable_charges": [1, 0], "transition_levels": [{"charges": "+1/0", "above_valence_band_eV": 1.76, "below_conduction_band_eV": 0.02, "kind": "shallow donor"}], "formation_energy_with_fermi_level_at_valence_band_top_eV": {"+1": -0.88, "0": 0.89, "-1": 3.4}, "formation_energy_with_fermi_level_in_mid_gap_eV": 0.01, "growth_for_these_energies": {"favours_the_defect": "most", "chemical_potentials_from_elements_at_0_K_eV": {"Al": 0.0, "Mg": -1.11}, "in_equilibrium_with": ["elemental Al", "solid CdTe from the Materials Project", "solid MgTe from the Materials Project", "solid CdAl₂Te₄ from the Materials Project"]}}, "structure": {"cell": {"a": 4.601, "c": 56.287}, "sites": [["Mg", "3a", 0, 0, 0], ["Cd", "3a", 0, 0, 0.1998], ["Cd", "3a", 0, 0, 0.3991], ["Cd", "3a", 0, 0, 0.6001], ["Cd", "3a", 0, 0, 0.7995], ["Te", "3a", 0, 0, 0.1496], ["Te", "3a", 0, 0, 0.3488], ["Te", "3a", 0, 0, 0.5499], ["Te", "3a", 0, 0, 0.7493], ["Te", "3a", 0, 0, 0.9504]], "relaxed_in": "r²SCAN+rVV10", "starting_structure": "a calculated one from the Alexandria database"}, "ground_state": {"method": "r²SCAN+rVV10", "program": "our DFT code", "energy_above_hull_meV_per_atom": 1, "magnetic_order": "none"}, "notes_on_the_results": {"notes": ["Aligned by the mean electrostatic potential, HSE06's valence-band top lies 0.23 eV below r²SCAN+rVV10's, and its conduction-band bottom 0.16 eV above r²SCAN+rVV10's, whose gap is 1.39 eV with the supercell's settings. These values leave out spin–orbit coupling, which narrows the ground state's gap by 0.26 eV. Unless it is said below, a deep level stays put while those edges move, so its depth changes by that edge's shift.", "The level (+1/0) is shallow: no deeper state of its electron was found by a search that began in PBEsol, and a hydrogen-like model with a calculated band mass of 0.13 free-electron masses binds it by roughly 0.018 eV. No negative state was found to be stable in the gap (though the crossing (+1/−1) lies only 0.35 eV inside the conduction band).", "At a charge of +1, it has 4 Te at 2.65 Å, where Mg had 4 Te at 2.79 Å.", "At a charge of −1 it or the atoms near it can rearrange, but the best such structure that was found misses being stable by 0.73 eV where it comes nearest: it has 3 Te at 2.80 to 2.83 Å, 2 Mg at 3.11 Å and 1 Cd at 3.23 Å, where Mg had 4 Te at 2.79 Å (of which 1 Te is now 4.47 Å away), and lies 1.9 Å off the site.", "These energies put the crystal 1 meV per atom above its competing phases of other formulas, which is within the functional's error, so it is taken as level with them, which narrows the chemical potentials' range or fixes them.", "With the Fermi level less than 0.88 eV above the valence-band top its energy is below zero, so it would form until it had pushed the Fermi level back."]}, "run_times": {"this_property": ["Our DFT code, r²SCAN single point, 2 runs (10 atoms): 10 s (25 k-points) and 19 s (128 k-points) on 4 vCPUs (AMD EPYC).", "Our DFT code, r²SCAN single point with band energies, 3 runs (10 atoms): from 15 s (25 k-points, bands at 7 k-points) to 30 s (64 k-points, bands at 4 k-points) on 4 vCPUs, summing to 71 s.", "Our DFT code, HSE06 single point (10 atoms, 49 k-points): 62 s on 16 vCPUs (AMD EPYC).", "Our DFT code, r²SCAN DFPT Γ-point phonons, permittivity and Born charges with their ground state (10 atoms, 100 k-points, further k-points of its own for the field's response): 2.1 min on 16 vCPUs (AMD EPYC).", "pydefect, finite-size charge corrections, 13 runs: 2 to 3 s each on 4 vCPUs (AMD EPYC), summing to 35 s.", "Its runs, timed or not, include those on the perfect crystal, and any on an element, but not those behind its hull of competing phases."]}}